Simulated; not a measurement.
{"formula": "Ba2Pt3AgBi4", "space_group": "P-4m2", "property": "optical response and colour of a metal", "method": {"name": "r²SCAN+rVV10", "program": "dft", "known_error": "In our tests on 21 metals, its reflectance near 633 nm missed the measured one by 4 percentage points in the median, but by 19 to 28 in copper, TiN and AuAl₂, and in an earlier test by 38 in VN."}, "notes": ["The spectrum is that of independent particles, without local fields or spin–orbit coupling. The free electrons' damping isn't calculated, but taken as 0.1 eV. The transitions between bands are smeared by 0.1 eV, and their lifetimes, which would smooth peaks and dips, are left out.", "A reflectance is a flat surface's at normal incidence, and the colour is that of its mirror reflection in daylight. They and ε are means over polarisations. The film is free-standing and has that mean ε, and the sunlight is AM1.5G. The sphere is far smaller than the wavelength, and a value for a range is a mean over photon energy. The dip is the lowest clear local minimum from 390 to 750 nm, and its place is only rough.", "The lowest plasmon is taken as the first energy at which ε₁ rises through zero with an ε₂ under 2, or under 5 if that zero is sharp. The strongest peak of energy loss can lie far higher. Over 8 eV ε₁ often grazes zero, so the plasmon can be many eV wide, and another zero could have counted. Its energy hasn't been tested against measurement."], "values": {"unscreened_plasma_energy_of_free_electrons_eV": 3.69, "least_unscreened_plasma_energy_over_polarisations_eV": 2.56, "polarisation_of_plasmon_and_onset": "across c", "lowest_plasmon_eV": 11.07, "interband_onset_eV": null, "reflectance_percent": {"450 nm": 45, "550 nm": 41, "633 nm": 42, "650 nm": 44}, "permittivity_at_633_nm": {"ε1": 0.46, "ε2": 10}, "dip_in_reflectance": {"wavelength_nm": 600, "reflectance_percent": 40}, "interband_ε2": {"0.5 eV": 57, "0.75 eV": 37, "1 eV": 24, "1.25 eV": 22, "1.5 eV": 19, "2 eV": 10, "3 eV": 11, "5 eV": 8.3}, "colour_CIELAB": {"L*": 71, "a*": 0, "b*": -3, "C*": 3}, "sunlight_absorbed_by_an_opaque_piece_percent": 46, "daylight_through_a_10_nm_film_percent": 36, "width_of_hyperbolic_range_eV": 0.0, "absorption_of_a_small_sphere_in_water_um2_per_um3": {"400 to 700 nm": 20, "700 to 1350 nm": 7.6}, "mean_interband_ε2_from_800_to_2500_nm": 30}, "structure": {"cell": {"a": 4.912, "c": 10.988}, "sites": [["Ba", "2g", 0, 0.5, 0.2422], ["Pt", "1a", 0, 0, 0], ["Pt", "2g", 0, 0.5, 0.6202], ["Ag", "1b", 0.5, 0.5, 0], ["Bi", "1c", 0.5, 0.5, 0.5], ["Bi", "1d", 0, 0, 0.5], ["Bi", "2g", 0, 0.5, 0.869]], "relaxed_in": "r²SCAN+rVV10", "starting_structure": "a calculated one from the Alexandria database"}, "ground_state": {"method": "r²SCAN+rVV10", "program": "dft", "energy_above_hull_meV_per_atom": 18, "magnetic_order": "none"}, "notes_on_the_results": {"notes": ["The free electrons' plasma energy is 3.69 eV (4.1 across c and 2.6 along c). The plasmon is given for light polarised across c, where the crystal conducts best. That polarisation's ε₁ first rises through zero at 1.95 eV, but with an ε₂ of 10 that is too damped to count as a plasmon. The lowest zero that is sharp, or has little loss, is the plasmon at 11.07 eV.", "Up to 8 eV, the mean ε₂ of the transitions between bands has a local peak of 13 at 2.5 eV. For light polarised across c, the ε₂ of the transitions between bands is already over 1 at 0.3 eV, the lowest energy that is looked at, so no onset is given. A clear window, in which it stays under 1 just above the plasmon, is looked for only where the plasmon lies under 5 eV.", "Between 0.5 and 5 eV, a small sphere of it in water absorbs with its most prominent peak at 1.88 eV, where its cross-section for each volume is 19 μm² per μm³ and ε is −1.4 + 10i for the polarisation that absorbs most. By 5 eV that cross-section has risen further, to 52. The sphere's plasmon needs ε₁ near −3.5 and a small ε₂.", "From 2.60 eV to 3.36 eV, ε₁ is negative for one polarisation and positive for another, and that is the widest of several such stretches. But to count as hyperbolic it has to be larger in size than ε₂ in both, and no such range is 0.05 eV wide. Within that stretch it comes nearest at 3.04 eV, where ε is −0.85 + 10i across c and 1.2 + 11i along c."]}, "run_times": {"this_property": ["r²SCAN+rVV10 single point with independent-particle optics (10 atoms, 256 k-points, 128-point k-mesh for the optics, 176 bands, k·p interpolation between the k-points): 2.0 min on 4 vCPUs (AMD EPYC)."]}}